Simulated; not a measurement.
{"formula": "Rb3Ce2PuS6", "space_group": "C2/m", "property": "magnetic ground state among collinear orders", "method": {"name": "r²SCAN+rVV10", "program": "dft", "known_error": "On compounds of Ce, Yb and the actinides in our tests, it told rightly whether a magnet has a net moment or is an antiferromagnet in 29 of 41, and gave moments to 30 of 43 that have no magnetic order."}, "notes": ["The moments are spins alone, and a site's is that within a sphere whose radius is about 0.4 of its atom's shortest bond.", "A label such as S1 counts that element's sites, in the structure's order.", "The values with spin–orbit coupling rest on a further run, with no atom moved and the spins started along c. All the others leave it out. A small change in Ce's spin doesn't show that the coupling matters little.", "r²SCAN leaves the 4f electron of trivalent Ce at the Fermi level, which can make an insulator a metal. A partly filled 4f shell has several states in r²SCAN, and a calculation can end in one that is up to 0.1 eV per atom above the lowest.", "A partly filled 5f shell has several states in r²SCAN, and a calculation can end in one that is up to 0.1 eV per atom above the lowest, with another gap and another ranking of the magnetic orders.", "The moments on plutonium are the spins alone, without the orbital moment, which opposes the spin and is usually as large or larger. The real moments on plutonium, and their order, may be quite different, or they may vanish. With five 5f electrons plutonium's real moment is about 1 μB at most, and with six it is zero, so a larger spin here doesn't mean a larger real moment.", "r²SCAN puts the filled 5f levels of plutonium too high and the empty ones too low, so the real gap may be much wider than r²SCAN's.", "The moment on Ce is the spin alone, without the orbital moment, which opposes the spin and is usually larger."], "caution": "Some of these results are doubtful; see the notes after them.", "values": {"magnetic_order": "ferromagnetic", "kind_of_order_is_decided_in_this_method": false, "net_moment_μB_per_formula_unit": 7.0, "magnetisation_T": 0.23, "site_moments_μB": {"Ce": 1.0, "Pu": 4.74, "S1": -0.04, "S2": -0.04}, "with_spin_orbit": {"sizes_of_spin_moments_μB": {"Ce": 0.99, "Pu": 4.57}, "net_spin_moment_μB_per_formula_unit": 6.84}, "without_it_on_the_same_k_points": {"sizes_of_spin_moments_μB": {"Ce": 1.0, "Pu": 4.74}, "net_spin_moment_μB_per_formula_unit": 7.0}, "list_of_orders": [{"order": "parallel spins", "energy_meV_per_magnetic_atom": 0}, {"order": "spins opposed in none of the Pu–Pu pairs at 7.29 Å, none at 7.31 Å, none of the Ce–Pu pairs at 4.22 Å and all at 7.97 Å", "energy_meV_per_magnetic_atom": 0.1}, {"order": "spins opposed in none of the Pu–Pu pairs at 7.29 Å, all at 7.31 Å, 1/3 of the Ce–Pu pairs at 4.22 Å and none at 7.97 Å", "energy_meV_per_magnetic_atom": 1.6}, {"order": "spins opposed in all of the Pu–Pu pairs at 7.29 Å, half at 7.31 Å, 2/3 of the Ce–Pu pairs at 4.22 Å and half at 7.97 Å", "energy_meV_per_magnetic_atom": 3.3}, {"order": "Ce opposed to Pu (spins opposed in none of the Pu–Pu pairs at 7.29 Å, none at 7.31 Å, all of the Ce–Pu pairs at 4.22 Å and all at 7.97 Å)", "energy_meV_per_magnetic_atom": 4.9}]}, "structure": {"cell": {"a": 7.288, "b": 12.672, "c": 7.971, "beta": 107.81}, "sites": [["Rb", "2a", 0, 0, 0], ["Rb", "4g", 0, 0.3327, 0], ["Ce", "4h", 0, 0.1666, 0.5], ["Pu", "2d", 0, 0.5, 0.5], ["S", "4i", 0.2375, 0, 0.6981], ["S", "8j", 0.2298, 0.3353, 0.6977]], "relaxed_in": "r²SCAN+rVV10", "starting_structure": "a calculated one from the Alexandria database"}, "ground_state": {"method": "r²SCAN+rVV10", "program": "dft", "energy_above_hull_meV_per_atom": 0}, "notes_on_the_results": {"notes": ["By their coarse meshes of k-points, the list's energies can be several meV off.", "The magnetic order is undecided, since the lowest states are too close to rank with confidence. One of them has opposed spins and no net moment, and the values are for another.", "This is the lowest state found from 12 collinear starts. The list's distances and energies, per Ce or Pu atom, are from rougher runs with fewer k-points, on the structure relaxed from parallel spins. With the full k-points, and relaxed only where that promised a gain, the best other state lies within 0.1 meV per Ce or Pu atom of it. In the rougher runs, an opposed order at +2.6 meV per Ce or Pu atom has a gap in r²SCAN+rVV10 that is 0.08 eV wider than parallel spins'. The list leaves out further states, from +1.9 up."]}}